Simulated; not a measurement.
{"formula": "C6H5K2NaO7", "space_group": "P-1", "property": "point defect", "of": {"defect": "C vacancy", "site": ["C", "2i", 0.3333, 0.9546, 0.7839]}, "method": {"name": "HSE06 supercell at one k-point, with the atoms held where r²SCAN+rVV10 left them after a search in PBEsol, and corrected for its size", "program": "VASP 6.6.1, with our DFT code for the band gap and the permittivities, and pydefect 0.10.1 for the correction"}, "notes": ["Only the nearest neighbours are listed, so longer bonds may be left out.", "The remaining notes are on the crystal's structure and ground state.", "The gap in r²SCAN+rVV10 is typically 20 to 30% too narrow, by our tests."], "caution": "Some of these results are doubtful; see the notes after them.", "structure": {"cell": {"a": 5.444, "b": 7.608, "c": 11.073, "alpha": 82.37, "beta": 88.73, "gamma": 83.83}, "sites": [["K", "2i", 0.2363, 0.4572, 0.1369], ["K", "2i", 0.2511, 0.635, 0.4129], ["Na", "2i", 0.2481, 0.1289, 0.4038], ["H", "2i", 0.0084, 0.8225, 0.8172], ["H", "2i", 0.0419, 0.1187, 0.8671], ["H", "2i", 0.2643, 0.0016, 0.9697], ["H", "2i", 0.2761, 0.7025, 0.8853], ["H", "2i", 0.3482, -0.0253, 0.192], ["C", "2i", 0.2041, 0.7845, 0.8023], ["C", "2i", 0.2392, 0.0775, 0.8785], ["C", "2i", 0.2374, 0.6733, 0.6962], ["C", "2i", 0.2709, 0.0563, 0.656], ["C", "2i", 0.3333, 0.9546, 0.7839], ["C", "2i", 0.3759, 0.2429, 0.8767], ["O", "2i", 0.0493, 0.0673, 0.6227], ["O", "2i", 0.0462, 0.6206, 0.6553], ["O", "2i", 0.2623, 0.3783, 0.9138], ["O", "2i", 0.3999, 0.7667, 0.1588], ["O", "2i", 0.4071, 0.0912, 0.2023], ["O", "2i", 0.4415, 0.1222, 0.5933], ["O", "2i", 0.452, 0.6426, 0.654]], "relaxed_in": "r²SCAN+rVV10", "starting_structure": "a measured one from the Crystallography Open Database"}, "values": {"host_band_gap_eV": 6.24, "stable_charges": null, "transition_levels": [{"charges": "+2/0", "above_valence_band_eV": null, "below_conduction_band_eV": null}, {"charges": "0/-2", "above_valence_band_eV": null, "below_conduction_band_eV": null}]}, "ground_state": {"method": "r²SCAN+rVV10", "program": "our DFT code", "energy_above_hull_meV_per_atom": 104, "magnetic_order": "none"}, "notes_on_the_results": {"notes": ["Charges from +2 to −2 were calculated, in a supercell of 126 atoms whose images lie 9.8 Å apart. There, at one mean-value k-point, away from Γ, VASP relaxed 17 defect structures with PBEsol, and then, with r²SCAN+rVV10, the best at each charge that the defect held. A relaxation stops, often at its first step in the second functional, once it is predicted to gain under 4 meV more in the first or 8 meV in the second, and that gain is counted. One that runs out of steps may have up to 50 meV left. The size correction (after Kumagai and Oba) uses a static permittivity of 4.3 to 5.7 by axis. Of three sites it is on the one that is lowest at a charge of 0, by 0.94 and 3.12 eV in PBEsol. Its other charges were started only there, and on another site its levels may differ. Of the six sites that C has, only three were calculated.", "VASP then ran HSE06 on five of the defect's structures and on the perfect cell, with the atoms held. Those are the states that were stable in r²SCAN or might become so, and the hybrid hasn't tested any other charge. The valence-band top is the perfect cell's highest level, moved by r²SCAN's step from its k-point to the true top, and the gap of 6.2 eV is HSE06's by our DFT code.", "The study in r²SCAN has these doubts. At a charge of +2, but for the move of the valence-band top to HSE06's, holes are bound hardly more deeply than in the perfect crystal, if at all, and may lie on the host. So that charge isn't counted. At a charge of −2, but for the move of the conduction-band bottom to HSE06's, electrons are bound hardly more deeply than in the perfect crystal, if at all, and may lie on the host. So that charge isn't counted. A separate search, for the crystal's doping limits, found this defect lower, with a formation energy at the valence-band top of −1.13 eV at a charge of +2, though perhaps on another site. So a stable charge or a level may be missing or wrong here. Whether a charge more positive than 0 is stable isn't known, since that turns on an energy that this method can't give. Whether a charge more negative than 0 is stable isn't known, since that turns on an energy that this method can't give. The hybrid ran only on its structures, so a level beside a charge of +2 and −2 isn't settled here either.", "As the Fermi level rises through the gap, the defect's charge seems to go from +2 to 0, then −2. (+2/0) isn't settled, and came out 0.30 eV above the valence-band top and 5.94 eV below the conduction-band bottom. It takes more than one electron at once (negative U), and there the charge +1 lies 1.68 eV higher. (0/−2) isn't settled, and came out 4.93 eV above the valence-band top and 1.31 eV below the conduction-band bottom. It takes more than one electron at once (negative U), and there the charge −1 lies 0.58 eV higher.", "Counting from the valence-band top, the study from r²SCAN+rVV10's energies, in the same gap, has (+2/0) at 0.27 eV; (0/−2) at 4.75 eV. Not all of that study's levels are settled.", "At a charge of 0, one H atom nearby moves 1.4 Å towards the site, and then has 1 C at 1.09 Å, while 2 other H atoms move 0.8 to 1.0 Å, and 4 atoms have between them formed 1 C–O bond of 1.43 Å and 1 C–C bond of 1.54 Å. At a charge of −2, one H atom nearby moves 1.4 Å towards the site, and then has 1 C at 1.10 Å, while one other H atom moves 1.1 Å towards the site, and two C have formed a bond of 1.52 Å. At a charge of +2, one H atom nearby moves 1.0 Å away from the site, and then has 1 C at 1.08 Å, while 2 other H atoms move 0.8 to 1.0 Å towards the site, and 4 atoms have between them formed 2 C–O bonds of 1.44 to 1.59 Å.", "HSE06 often makes so wide a gap too narrow, by a few tenths of an eV or, in the widest, by over 2 eV, so levels may lie further from one edge or both than is given, and one just inside the true gap may be missed."], "on_the_method": {"known_error": "This sort of defect wasn't checked systematically, but donors' levels deeper than 0.1 eV were 0.3 eV from measured ones on average, and anion vacancies' 0.5 eV."}}, "run_times": {"this_property": ["Our DFT code, r²SCAN single point, 2 runs (42 atoms): 9 s (24 k-points) and 18 s (100 k-points) on 16 vCPUs (AMD EPYC).", "Our DFT code, r²SCAN single point with band energies, 2 runs (42 atoms, 24 k-points): 18 s (bands at 67 k-points) and 22 s (bands at 110 k-points) on 16 vCPUs (AMD EPYC).", "Our DFT code, HSE06 single point with band energies (42 atoms, 18 k-points, bands at 4 k-points): 4.5 min on 16 vCPUs (Intel Xeon).", "Our DFT code, r²SCAN single point with band energies (42 atoms, 50 k-points, bands at 4 k-points): 30 s on 16 vCPUs (Intel Xeon).", "Our DFT code, r²SCAN DFPT Γ-point phonons, permittivity and Born charges with their ground state (42 atoms, 24 k-points, further k-points of its own for the field's response): 4.9 min on 16 vCPUs (Intel Xeon).", "pydefect, finite-size charge corrections, 20 runs: 2 to 3 s each on 4 vCPUs (AMD EPYC), summing to 50 s.", "Its runs, timed or not, include those on the perfect crystal, and the semilocal search for the defect's structures."]}}